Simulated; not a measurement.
{"formula": "MnC10O2N8H8", "space_group": "P-1", "property": "infrared spectrum", "method": {"name": "r²SCAN+rVV10, from the harmonic vibrations at Γ and the Born charges, with those charges from Berry phases, and with the electronic permittivity in HSE06", "program": "dft", "known_error": "In our tests of r²SCAN on 200 measured infrared and Raman lines of 41 crystals, half of the frequencies were within 1.6% and nine in ten within 7%, soft ones worst, but no intensity was compared with a measurement; none of those tests was on a magnet."}, "notes": ["In our tests HSE06's electronic permittivity was 5% below the measured one in MnO, and 7 to 25% below PBEsol+U's in four oxides.", "By symmetry, the optical modes are 42Ag, seen in Raman spectra alone; and 42Au, seen in infrared spectra alone.", "Only a few kinds of bond are examined in naming a mode's motion, so it may also stretch others.", "The lines are at their harmonic, transverse frequencies. Stability away from Γ wasn't calculated. Intensities are areas, averaged over directions and for a mole of the formula as it's written. A relative one has the largest as 100, and is null where symmetry forbids the line. Only the main shares of the kinetic energy are given.", "Harmonic stretches of bonds to H lie several per cent above the real ones.", "The remaining notes are on the crystal's structure and ground state.", "Without a U, the gap in r²SCAN+rVV10 of a compound with moments on an open d shell can be several times too narrow.", "r²SCAN+rVV10 can choose the wrong magnetic order, or give one to a crystal that really has none."], "values": {"infrared_active_lines": 42, "strongest_line_cm-1": 2246, "its_intensity_km_per_mol": 4394, "total_intensity_km_per_mol": 10515, "highest_polar_longitudinal_frequency_cm-1": 3210, "lines": [{"frequency_cm-1": 55, "symmetry": "Ag", "relative_intensity": null, "raman_active": true, "kinetic_energy": "N 49%, C 38%"}, {"frequency_cm-1": 65, "symmetry": "Ag", "relative_intensity": null, "raman_active": true, "kinetic_energy": "N 44%, C 40%"}, {"frequency_cm-1": 75, "symmetry": "Au", "relative_intensity": 0, "raman_active": false, "kinetic_energy": "N 42%, C 31%, Mn 17%"}, {"frequency_cm-1": 84, "symmetry": "Au", "relative_intensity": 0, "raman_active": false, "kinetic_energy": "C 40%, N 35%"}, {"frequency_cm-1": 101, "symmetry": "Ag", "relative_intensity": null, "raman_active": true, "kinetic_energy": "C 51%, N 21%, O 17%", "motion": "turns C₆H₈O₂N₂ groups"}, {"frequency_cm-1": 109, "symmetry": "Au", "relative_intensity": 0, "raman_active": false, "kinetic_energy": "N 65%, C 20%", "motion": "turns C₂N₃ groups"}, {"frequency_cm-1": 134, "symmetry": "Ag", "relative_intensity": null, "raman_active": true, "kinetic_energy": "N 51%, C 38%"}, {"frequency_cm-1": 137, "symmetry": "Ag", "relative_intensity": null, "raman_active": true, "kinetic_energy": "N 56%, C 32%"}, {"frequency_cm-1": 139, "symmetry": "Au", "relative_intensity": 0, "raman_active": false, "kinetic_energy": "N 70%, C 21%", "motion": "turns C₂N₃ groups"}, {"frequency_cm-1": 153, "symmetry": "Au", "relative_intensity": 0, "raman_active": false, "kinetic_energy": "C 53%, N 30%"}, {"frequency_cm-1": 159, "symmetry": "Au", "relative_intensity": 0, "raman_active": false, "kinetic_energy": "N 45%, Mn 25%, C 15%"}, {"frequency_cm-1": 163, "symmetry": "Ag", "relative_intensity": null, "raman_active": true, "kinetic_energy": "N 75%, C 24%"}, {"frequency_cm-1": 177, "symmetry": "Ag", "relative_intensity": null, "raman_active": true, "kinetic_energy": "N 71%, C 28%"}, {"frequency_cm-1": 183, "symmetry": "Ag", "relative_intensity": null, "raman_active": true, "kinetic_energy": "N 54%, C 24%, O 18%"}, {"frequency_cm-1": 186, "symmetry": "Au", "relative_intensity": 4, "raman_active": false, "kinetic_energy": "N 37%, Mn 33%, C 23%"}, {"frequency_cm-1": 197, "symmetry": "Au", "relative_intensity": 0, "raman_active": false, "kinetic_energy": "H 36%, N 30%, C 27%", "motion": "bends C₆H₈O₂N₂ groups"}, {"frequency_cm-1": 203, "symmetry": "Au", "relative_intensity": 0, "raman_active": false, "kinetic_energy": "H 51%, N 40%"}, {"frequency_cm-1": 209, "symmetry": "Au", "relative_intensity": 3, "raman_active": false, "kinetic_energy": "Mn 40%, N 30%, C 19%"}, {"frequency_cm-1": 209, "symmetry": "Ag", "relative_intensity": null, "raman_active": true, "kinetic_energy": "H 86%", "motion": "bends C₆H₈O₂N₂ groups"}, {"frequency_cm-1": 222, "symmetry": "Au", "relative_intensity": 2, "raman_active": false, "kinetic_energy": "Mn 55%, N 29%"}, {"frequency_cm-1": 224, "symmetry": "Ag", "relative_intensity": null, "raman_active": true, "kinetic_energy": "N 58%, O 16%"}, {"frequency_cm-1": 255, "symmetry": "Ag", "relative_intensity": null, "raman_active": true, "kinetic_energy": "N 82%, C 15%"}, {"frequency_cm-1": 291, "symmetry": "Au", "relative_intensity": 5, "raman_active": false, "kinetic_energy": "N 48%, Mn 32%, C 18%", "motion": "stretches Mn–N"}, {"frequency_cm-1": 302, "symmetry": "Ag", "relative_intensity": null, "raman_active": true, "kinetic_energy": "C 54%, O 24%, H 20%", "motion": "bends C₆H₈O₂N₂ groups"}, {"frequency_cm-1": 306, "symmetry": "Au", "relative_intensity": 1, "raman_active": false, "kinetic_energy": "O 51%, C 25%", "motion": "bends C₆H₈O₂N₂ groups"}, {"frequency_cm-1": 320, "symmetry": "Au", "relative_intensity": 2, "raman_active": false, "kinetic_energy": "C 42%, H 25%, O 22%", "motion": "bends C₆H₈O₂N₂ groups"}, {"frequency_cm-1": 328, "symmetry": "Ag", "relative_intensity": null, "raman_active": true, "kinetic_energy": "O 37%, C 37%, H 23%", "motion": "bends C₆H₈O₂N₂ groups"}, {"frequency_cm-1": 401, "symmetry": "Au", "relative_intensity": 2, "raman_active": false, "kinetic_energy": "O 74%, C 21%", "motion": "bends C₆H₈O₂N₂ groups"}, {"frequency_cm-1": 430, "symmetry": "Ag", "relative_intensity": null, "raman_active": true, "kinetic_energy": "C 37%, O 28%, N 26%", "motion": "bends C₆H₈O₂N₂ groups"}, {"frequency_cm-1": 469, "symmetry": "Ag", "relative_intensity": null, "raman_active": true, "kinetic_energy": "C 55%, O 19%, N 16%", "motion": "bends C₆H₈O₂N₂ groups"}, {"frequency_cm-1": 477, "symmetry": "Au", "relative_intensity": 0, "raman_active": false, "kinetic_energy": "C 57%, H 26%", "motion": "bends C₆H₈O₂N₂ groups"}, {"frequency_cm-1": 508, "symmetry": "Au", "relative_intensity": 3, "raman_active": false, "kinetic_energy": "C 63%, N 37%", "motion": "bends C₂N₃ groups"}, {"frequency_cm-1": 515, "symmetry": "Ag", "relative_intensity": null, "raman_active": true, "kinetic_energy": "C 80%, N 20%", "motion": "bends C₂N₃ groups"}, {"frequency_cm-1": 519, "symmetry": "Au", "relative_intensity": 0, "raman_active": false, "kinetic_energy": "C 80%, N 20%", "motion": "bends C₂N₃ groups"}, {"frequency_cm-1": 522, "symmetry": "Ag", "relative_intensity": null, "raman_active": true, "kinetic_energy": "C 63%, N 37%", "motion": "bends C₂N₃ groups"}, {"frequency_cm-1": 540, "symmetry": "Ag", "relative_intensity": null, "raman_active": true, "kinetic_energy": "C 78%, N 20%", "motion": "bends C₂N₃ groups"}, {"frequency_cm-1": 544, "symmetry": "Ag", "relative_intensity": null, "raman_active": true, "kinetic_energy": "O 38%, C 35%, N 23%", "motion": "bends C₆H₈O₂N₂ groups"}, {"frequency_cm-1": 549, "symmetry": "Au", "relative_intensity": 0, "raman_active": false, "kinetic_energy": "C 80%, N 20%", "motion": "bends C₂N₃ groups"}, {"frequency_cm-1": 628, "symmetry": "Ag", "relative_intensity": null, "raman_active": true, "kinetic_energy": "C 45%, O 22%, H 19%", "motion": "bends C₆H₈O₂N₂ groups"}, {"frequency_cm-1": 631, "symmetry": "Au", "relative_intensity": 0, "raman_active": false, "kinetic_energy": "N 50%, C 28%", "motion": "bends C₆H₈O₂N₂ groups"}, {"frequency_cm-1": 659, "symmetry": "Au", "relative_intensity": 2, "raman_active": false, "kinetic_energy": "C 69%, N 31%", "motion": "bends C₂N₃ groups"}, {"frequency_cm-1": 663, "symmetry": "Ag", "relative_intensity": null, "raman_active": true, "kinetic_energy": "C 68%, N 32%", "motion": "bends C₂N₃ groups"}, {"frequency_cm-1": 710, "symmetry": "Ag", "relative_intensity": null, "raman_active": true, "kinetic_energy": "N 50%, C 35%", "motion": "bends C₆H₈O₂N₂ groups"}, {"frequency_cm-1": 727, "symmetry": "Au", "relative_intensity": 6, "raman_active": false, "kinetic_energy": "C 53%, O 24%", "motion": "bends C₆H₈O₂N₂ groups"}, {"frequency_cm-1": 783, "symmetry": "Ag", "relative_intensity": null, "raman_active": true, "kinetic_energy": "C 77%"}, {"frequency_cm-1": 885, "symmetry": "Au", "relative_intensity": 2, "raman_active": false, "kinetic_energy": "C 40%, H 30%, O 22%"}, {"frequency_cm-1": 893, "symmetry": "Ag", "relative_intensity": null, "raman_active": true, "kinetic_energy": "H 79%, C 19%", "motion": "bends C₆H₈O₂N₂ groups"}, {"frequency_cm-1": 904, "symmetry": "Au", "relative_intensity": 1, "raman_active": false, "kinetic_energy": "H 70%, C 22%", "motion": "bends C₆H₈O₂N₂ groups"}, {"frequency_cm-1": 951, "symmetry": "Au", "relative_intensity": 1, "raman_active": false, "kinetic_energy": "N 81%, C 18%", "motion": "stretches C–N symmetrically"}, {"frequency_cm-1": 953, "symmetry": "Ag", "relative_intensity": null, "raman_active": true, "kinetic_energy": "N 82%, C 18%", "motion": "stretches C–N symmetrically"}, {"frequency_cm-1": 1026, "symmetry": "Au", "relative_intensity": 3, "raman_active": false, "kinetic_energy": "H 59%, C 36%", "motion": "bends C₆H₈O₂N₂ groups"}, {"frequency_cm-1": 1033, "symmetry": "Ag", "relative_intensity": null, "raman_active": true, "kinetic_energy": "H 68%, C 30%", "motion": "bends C₆H₈O₂N₂ groups"}, {"frequency_cm-1": 1051, "symmetry": "Ag", "relative_intensity": null, "raman_active": true, "kinetic_energy": "H 64%, C 35%", "motion": "bends C₆H₈O₂N₂ groups"}, {"frequency_cm-1": 1058, "symmetry": "Au", "relative_intensity": 2, "raman_active": false, "kinetic_energy": "H 63%, C 36%", "motion": "bends C₆H₈O₂N₂ groups"}, {"frequency_cm-1": 1156, "symmetry": "Ag", "relative_intensity": null, "raman_active": true, "kinetic_energy": "C 60%, O 16%"}, {"frequency_cm-1": 1199, "symmetry": "Au", "relative_intensity": 22, "raman_active": false, "kinetic_energy": "H 32%, C 29%, N 27%"}, {"frequency_cm-1": 1244, "symmetry": "Au", "relative_intensity": 0, "raman_active": false, "kinetic_energy": "C 42%, N 42%, H 16%", "motion": "stretches C–N antisymmetrically"}, {"frequency_cm-1": 1286, "symmetry": "Ag", "relative_intensity": null, "raman_active": true, "kinetic_energy": "H 74%", "motion": "bends C₆H₈O₂N₂ groups"}, {"frequency_cm-1": 1302, "symmetry": "Au", "relative_intensity": 6, "raman_active": false, "kinetic_energy": "C 56%, N 20%, H 18%"}, {"frequency_cm-1": 1343, "symmetry": "Ag", "relative_intensity": null, "raman_active": true, "kinetic_energy": "N 47%, C 28%, O 18%"}, {"frequency_cm-1": 1382, "symmetry": "Au", "relative_intensity": 11, "raman_active": false, "kinetic_energy": "H 46%, C 31%, N 22%"}, {"frequency_cm-1": 1409, "symmetry": "Au", "relative_intensity": 4, "raman_active": false, "kinetic_energy": "H 49%, N 32%, C 18%"}, {"frequency_cm-1": 1410, "symmetry": "Ag", "relative_intensity": null, "raman_active": true, "kinetic_energy": "H 79%, C 16%", "motion": "bends C₆H₈O₂N₂ groups"}, {"frequency_cm-1": 1414, "symmetry": "Ag", "relative_intensity": null, "raman_active": true, "kinetic_energy": "N 93%", "motion": "stretches C–N antisymmetrically"}, {"frequency_cm-1": 1419, "symmetry": "Au", "relative_intensity": 6, "raman_active": false, "kinetic_energy": "N 77%, H 15%", "motion": "stretches C–N antisymmetrically"}, {"frequency_cm-1": 1443, "symmetry": "Ag", "relative_intensity": null, "raman_active": true, "kinetic_energy": "H 96%", "motion": "bends C₆H₈O₂N₂ groups"}, {"frequency_cm-1": 1447, "symmetry": "Au", "relative_intensity": 0, "raman_active": false, "kinetic_energy": "H 96%", "motion": "bends C₆H₈O₂N₂ groups"}, {"frequency_cm-1": 1455, "symmetry": "Ag", "relative_intensity": null, "raman_active": true, "kinetic_energy": "H 84%", "motion": "bends C₆H₈O₂N₂ groups"}, {"frequency_cm-1": 1475, "symmetry": "Au", "relative_intensity": 11, "raman_active": false, "kinetic_energy": "H 79%", "motion": "bends C₆H₈O₂N₂ groups"}, {"frequency_cm-1": 1503, "symmetry": "Ag", "relative_intensity": null, "raman_active": true, "kinetic_energy": "C 48%, N 42%", "motion": "stretches C–N antisymmetrically"}, {"frequency_cm-1": 1560, "symmetry": "Au", "relative_intensity": 3, "raman_active": false, "kinetic_energy": "C 74%, H 19%", "motion": "stretches C–C antisymmetrically"}, {"frequency_cm-1": 1668, "symmetry": "Ag", "relative_intensity": null, "raman_active": true, "kinetic_energy": "C 82%"}, {"frequency_cm-1": 2220, "symmetry": "Ag", "relative_intensity": null, "raman_active": true, "kinetic_energy": "C 65%, N 35%", "motion": "stretches C–N"}, {"frequency_cm-1": 2246, "symmetry": "Au", "relative_intensity": 100, "raman_active": false, "kinetic_energy": "C 65%, N 35%", "motion": "stretches C–N"}, {"frequency_cm-1": 2282, "symmetry": "Au", "relative_intensity": 23, "raman_active": false, "kinetic_energy": "C 66%, N 34%", "motion": "stretches C–N"}, {"frequency_cm-1": 2289, "symmetry": "Ag", "relative_intensity": null, "raman_active": true, "kinetic_energy": "C 67%, N 33%", "motion": "stretches C–N"}, {"frequency_cm-1": 3023, "symmetry": "Au", "relative_intensity": 2, "raman_active": false, "kinetic_energy": "H 97%", "motion": "stretches C–H symmetrically"}, {"frequency_cm-1": 3024, "symmetry": "Ag", "relative_intensity": null, "raman_active": true, "kinetic_energy": "H 97%", "motion": "stretches C–H symmetrically"}, {"frequency_cm-1": 3087, "symmetry": "Au", "relative_intensity": 1, "raman_active": false, "kinetic_energy": "H 91%", "motion": "stretches C–H antisymmetrically"}, {"frequency_cm-1": 3088, "symmetry": "Ag", "relative_intensity": null, "raman_active": true, "kinetic_energy": "H 91%", "motion": "stretches C–H antisymmetrically"}, {"frequency_cm-1": 3139, "symmetry": "Ag", "relative_intensity": null, "raman_active": true, "kinetic_energy": "H 91%", "motion": "stretches C–H antisymmetrically"}, {"frequency_cm-1": 3140, "symmetry": "Au", "relative_intensity": 0, "raman_active": false, "kinetic_energy": "H 91%", "motion": "stretches C–H antisymmetrically"}, {"frequency_cm-1": 3207, "symmetry": "Au", "relative_intensity": 6, "raman_active": false, "kinetic_energy": "H 91%", "motion": "stretches C–H"}, {"frequency_cm-1": 3209, "symmetry": "Ag", "relative_intensity": null, "raman_active": true, "kinetic_energy": "H 91%", "motion": "stretches C–H"}]}, "structure": {"cell": {"a": 6.227, "b": 7.045, "c": 7.578, "alpha": 70.08, "beta": 81.09, "gamma": 89.63}, "sites": [["Mn", "1a", 0, 0, 0], ["C", "2i", 0.136, 0.488, 0.3414], ["C", "2i", 0.1798, 0.3936, 0.522], ["C", "2i", 0.2569, 0.8792, 0.6408], ["C", "2i", 0.2786, 0.4841, 0.1678], ["C", "2i", 0.289, 0.915, 0.3266], ["O", "2i", 0.0968, 0.3122, 0.846], ["N", "2i", 0.0483, 0.4049, 0.6781], ["N", "2i", 0.1979, 0.9095, 0.7824], ["N", "2i", 0.2563, 0.977, 0.1695], ["N", "2i", 0.3382, 0.8319, 0.4947], ["H", "2i", 0.1881, 0.4283, 0.0813], ["H", "2i", 0.4136, 0.3879, 0.2064], ["H", "2i", 0.3234, 0.3082, 0.5487], ["H", "2i", 0.342, 0.6373, 0.081]], "relaxed_in": "r²SCAN+rVV10", "starting_structure": "a measured one from the Crystallography Open Database"}, "ground_state": {"method": "r²SCAN+rVV10", "program": "dft", "energy_above_hull_meV_per_atom": 371, "magnetic_order": "antiferromagnetic"}, "notes_on_the_results": {"notes": ["The Born charges, as means over directions and each element's atoms, are 2.78 for Mn, 0.48 for C, −1.49 for O, −0.72 for N and 0.14 for H. A line's dipole needn't follow from the mean Born charges, since their principal values run from 1.87 to 3.91 for Mn, from −0.66 to 3.19 for C, from −3.26 to −0.51 for O and from −3.33 to 2.79 for N.", "The remaining notes are on the crystal's structure and ground state.", "Its volume ends 7% smaller than in the measured structure from which it began. The calculation leaves out thermal and zero-point expansion."]}, "run_times": {"this_property": ["r²SCAN+rVV10 finite-difference Γ-point phonons with their ground state (58 atoms, 32 k-points, spin-polarised): 38 min on 16 vCPUs (AMD EPYC).", "r²SCAN+rVV10 single point with Berry-phase polarisation, 88 runs (58 atoms, 40 k-points, spin-polarised): 19 to 66 s each on 16 vCPUs (AMD EPYC), summing to 66 min.", "HSE06 single point (58 atoms, 9 k-points, spin-polarised): 43 s on 16 vCPUs (AMD EPYC).", "HSE06 DFPT permittivity and Born charges with their ground state (58 atoms, 9 k-points, further k-points of its own for the field's response, spin-polarised): 11 min on 32 vCPUs (AMD EPYC).", "Together these used 34 vCPU-hours."]}}